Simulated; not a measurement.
{"formula": "Ra4CeMn3O12", "space_group": "R-3m", "property": "refractive index and optical absorption", "method": {"name": "r²SCAN+U by independent particles, moved to HSE06's gap, without excitons, local fields, phonons or spin–orbit coupling", "program": "dft", "known_error": "We have no test on magnets, and in our tests on 54 other crystals with direct gaps over 1.2 eV, it missed the refractive index measured below the gap by 3% on average."}, "notes": ["In a magnet one shift for all transitions is crude, and those within an ion's own shell, which colour many such crystals, are missing. r²SCAN+U misplaces the f levels of Ce, so the transitions from or to them are unreliable.", "Spin–orbit coupling, which is left out, narrows the band gap by an estimated 0.08 eV, and may move the onsets by as much.", "The onsets share the error of HSE06's gap. In our tests on 44 magnetic insulators of 3d metals, HSE06 missed the measured gap, mostly an edge of absorption, by 0.7 eV on average, and was usually too wide.", "The remaining notes are on the crystal's structure and ground state.", "Nearly all the compounds of Ra from which the hull is built are copies of like elements' compounds, so a missing competing phase is likelier than usual.", "In our tests on oxides, the gap in r²SCAN with a U missed measured ones by 0.5 eV on average, and was about as often too wide as too narrow.", "r²SCAN+U can choose the wrong magnetic order, or give one to a crystal that really has none."], "values": {"refractive_index_at_long_wavelengths": 2.21, "electronic_permittivity": 4.89, "refractive_index_at_589_nm": 2.3, "refractive_index_at_589_nm_by_polarisation": {"across c": 2.26, "along c": 2.37}, "birefringence_at_long_wavelengths": 0.091, "birefringence_at_589_nm": 0.11, "abbe_number": 18, "onset_of_direct_absorption_at_1_per_μm_eV": 3.84, "onset_above_band_gap_eV": 0.14, "onset_of_direct_absorption_at_10_per_μm_eV": 3.99, "direct_absorption_at_589_nm_per_μm": 0, "efficiency_of_an_ideal_solar_cell_0.5_μm_thick_by_direct_absorption_percent": 0.2}, "structure": {"cell": {"a": 5.926, "c": 28.844}, "sites": [["Ra", "6c", 0, 0, 0.131], ["Ra", "6c", 0, 0, 0.2837], ["Ce", "3a", 0, 0, 0], ["Mn", "3b", 0, 0, 0.5], ["Mn", "6c", 0, 0, 0.4128], ["O", "18h", 0.1427, 0.8573, 0.4577], ["O", "18h", 0.1552, 0.8448, 0.6225]], "relaxed_in": "r²SCAN+U (U = 1 eV on Ce and 1.7 eV on Mn)", "starting_structure": "a guess, made by putting other elements into another crystal's structure, with its cell estimated from like compounds, by learned potentials and a fit to DFT's volumes"}, "ground_state": {"method": "r²SCAN+U", "program": "dft", "energy_above_hull_meV_per_atom": 0, "magnetic_order": "antiferromagnetic"}, "notes_on_the_results": {"notes": ["Every transition is moved up by 1.31 eV, which makes the least direct gap 3.70 eV, as in HSE06. That is also its band gap.", "The transition across r²SCAN+U's least direct gap is forbidden or nearly so: its Kane energy 2|p|²/m is under 0.01 eV. The first transition at that point whose mean Kane energy is 1 eV or more lies 1.04 eV higher.", "The polarisations' onsets lie close together: their spread, from where one reaches 1 per μm to where all do, is 0.06 eV.", "Up to 11 eV, the mean ε₂, smoothed by 0.1 eV, has 5 peaks, of which the lowest in energy and the most prominent are 4.1 at 4.2 eV, 5.4 at 5.7 eV, 5.5 at 6.8 eV and 4.3 at 8.9 eV."]}, "run_times": {"this_property": ["HSE06 single point (40 atoms, 16 k-points, spin-polarised): 6.2 min on 32 vCPUs (Intel Xeon).", "r²SCAN+U single point with independent-particle optics, 2 runs (40 atoms, 100 k-points, spin-polarised): 2.1 min (1 k-point for the optics, 152 empty bands) and 49 min (217 empty bands, k·p interpolation between the k-points) on 16 vCPUs (Intel Xeon).", "Together these used 17 vCPU-hours."]}}